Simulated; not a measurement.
{"formula": "C4H14Cl2NO8Sm", "space_group": "P2_1", "property": "electric field gradients and quadrupole couplings", "method": {"name": "r²SCAN+rVV10", "program": "our DFT code", "known_error": "In our tests on 74 crystals, 83 quadrupole couplings of various elements lay typically 10% from the measured ones, and within 25% four times in five, though small ones can be far off."}, "notes": ["The gradients are for atoms at rest. Vzz is the tensor's principal value of largest size. A coupling is the size of eQVzz/h, for the isotope's tabulated quadrupole moment Q (Stone, IAEA, INDC(NDS)-0833, 2021). A site's number counts its element's sites in the structure's order.", "Our tests had no ²H, and no ¹⁴N in a molecule. Where water or a CH₃, NH₃ or NH₄ group turns, a measured coupling is an average, and can be far smaller.", "Any hyperfine field from the 4f moments of Sm is left out.", "The remaining notes are on the crystal's structure and ground state.", "Sm is calculated as trivalent, with its 4f electrons held in the core, so their moment and levels are left out. Its PAW file is pslibrary's, regenerated with an added f projector that was set by agreement with VASP.", "Sm's empty 4f level may really lie below the conduction band, and narrow the gap.", "The gap in r²SCAN+rVV10 is usually too narrow, unless a real 4f level lies inside it."], "caution": "Some of these results are doubtful; see the notes after them.", "values": {"sites": {"N": {"Vzz_1e21_V_per_m2": 1.99, "asymmetry": 0.15, "isotope": "14N", "quadrupole_coupling_size_MHz": 0.985, "highest_NQR_line_MHz": 0.775}, "H1": {"Vzz_1e21_V_per_m2": 2.71, "asymmetry": 0.03, "isotope": "2H", "quadrupole_coupling_size_MHz": 0.187, "highest_NQR_line_MHz": 0.142}, "H2": {"Vzz_1e21_V_per_m2": 2.85, "asymmetry": 0.04, "isotope": "2H", "quadrupole_coupling_size_MHz": 0.197, "highest_NQR_line_MHz": 0.15}, "H3": {"Vzz_1e21_V_per_m2": 2.62, "asymmetry": 0.06, "isotope": "2H", "quadrupole_coupling_size_MHz": 0.181, "highest_NQR_line_MHz": 0.139}, "H4": {"Vzz_1e21_V_per_m2": 3.54, "asymmetry": 0.12, "isotope": "2H", "quadrupole_coupling_size_MHz": 0.244, "highest_NQR_line_MHz": 0.19}, "H5": {"Vzz_1e21_V_per_m2": 3.76, "asymmetry": 0.13, "isotope": "2H", "quadrupole_coupling_size_MHz": 0.26, "highest_NQR_line_MHz": 0.203}, "H6": {"Vzz_1e21_V_per_m2": 3.63, "asymmetry": 0.14, "isotope": "2H", "quadrupole_coupling_size_MHz": 0.251, "highest_NQR_line_MHz": 0.197}, "H7": {"Vzz_1e21_V_per_m2": 2.97, "asymmetry": 0.03, "isotope": "2H", "quadrupole_coupling_size_MHz": 0.205, "highest_NQR_line_MHz": 0.155}, "H8": {"Vzz_1e21_V_per_m2": 3.29, "asymmetry": 0.13, "isotope": "2H", "quadrupole_coupling_size_MHz": 0.228, "highest_NQR_line_MHz": 0.178}, "H9": {"Vzz_1e21_V_per_m2": 2.66, "asymmetry": 0.05, "isotope": "2H", "quadrupole_coupling_size_MHz": 0.184, "highest_NQR_line_MHz": 0.14}, "H10": {"Vzz_1e21_V_per_m2": 3.48, "asymmetry": 0.13, "isotope": "2H", "quadrupole_coupling_size_MHz": 0.241, "highest_NQR_line_MHz": 0.189}, "H11": {"Vzz_1e21_V_per_m2": 3.74, "asymmetry": 0.13, "isotope": "2H", "quadrupole_coupling_size_MHz": 0.259, "highest_NQR_line_MHz": 0.203}, "H12": {"Vzz_1e21_V_per_m2": 3.53, "asymmetry": 0.13, "isotope": "2H", "quadrupole_coupling_size_MHz": 0.244, "highest_NQR_line_MHz": 0.19}, "H13": {"Vzz_1e21_V_per_m2": 2.61, "asymmetry": 0.06, "isotope": "2H", "quadrupole_coupling_size_MHz": 0.18, "highest_NQR_line_MHz": 0.138}, "H14": {"Vzz_1e21_V_per_m2": 3.59, "asymmetry": 0.12, "isotope": "2H", "quadrupole_coupling_size_MHz": 0.248, "highest_NQR_line_MHz": 0.194}, "Sm": {"Vzz_1e21_V_per_m2": null}, "C1": {"Vzz_1e21_V_per_m2": 3.56, "asymmetry": 0.25}, "C2": {"Vzz_1e21_V_per_m2": 1.3, "asymmetry": 0.81}, "C3": {"Vzz_1e21_V_per_m2": 3.84, "asymmetry": 0.33}, "C4": {"Vzz_1e21_V_per_m2": 3.99, "asymmetry": 0.41}, "O1": {"Vzz_1e21_V_per_m2": -13.6, "asymmetry": 0.74, "isotope": "17O", "quadrupole_coupling_size_MHz": 8.4, "highest_NQR_line_MHz": 2.32}, "O2": {"Vzz_1e21_V_per_m2": -14.3, "asymmetry": 0.7, "isotope": "17O", "quadrupole_coupling_size_MHz": 8.84, "highest_NQR_line_MHz": 2.46}, "O3": {"Vzz_1e21_V_per_m2": -14.0, "asymmetry": 0.74, "isotope": "17O", "quadrupole_coupling_size_MHz": 8.69, "highest_NQR_line_MHz": 2.4}, "O4": {"Vzz_1e21_V_per_m2": -14.4, "asymmetry": 0.71, "isotope": "17O", "quadrupole_coupling_size_MHz": 8.89, "highest_NQR_line_MHz": 2.47}, "O5": {"Vzz_1e21_V_per_m2": -12.7, "asymmetry": 0.54, "isotope": "17O", "quadrupole_coupling_size_MHz": 7.88, "highest_NQR_line_MHz": 2.25}, "O6": {"Vzz_1e21_V_per_m2": -12.6, "asymmetry": 0.67, "isotope": "17O", "quadrupole_coupling_size_MHz": 7.81, "highest_NQR_line_MHz": 2.18}, "O7": {"Vzz_1e21_V_per_m2": -12.3, "asymmetry": 0.75, "isotope": "17O", "quadrupole_coupling_size_MHz": 7.64, "highest_NQR_line_MHz": 2.1}, "O8": {"Vzz_1e21_V_per_m2": -12.4, "asymmetry": 0.69, "isotope": "17O", "quadrupole_coupling_size_MHz": 7.67, "highest_NQR_line_MHz": 2.14}, "Cl1": {"Vzz_1e21_V_per_m2": -2.35, "asymmetry": 0.96, "Vzz_axis": "at 85° to the line to its nearest atom, an H", "isotope": "35Cl", "quadrupole_coupling_size_MHz": 4.64, "highest_NQR_line_MHz": 2.65}, "Cl2": {"Vzz_1e21_V_per_m2": 1.72, "asymmetry": 0.76, "Vzz_axis": "at 39° to the line to its nearest atom, an H", "isotope": "35Cl", "quadrupole_coupling_size_MHz": 3.4, "highest_NQR_line_MHz": 1.86}}}, "structure": {"cell": {"a": 9.019, "b": 7.321, "c": 9.201, "beta": 91.35}, "sites": [["N", "2a", 0.156, 0.0162, 0.2838], ["H", "2a", 0.0613, 0.0211, 0.2182], ["H", "2a", 0.1228, 1.0145, 0.3903], ["H", "2a", 0.1569, 0.7349, 0.2577], ["H", "2a", 0.1667, 0.4221, 0.2597], ["H", "2a", 0.1839, 0.7203, 0.6525], ["H", "2a", 0.1706, 0.0345, 0.6852], ["H", "2a", 0.2212, 0.1289, 0.2672], ["H", "2a", 0.2194, 0.4095, 0.0978], ["H", "2a", 0.2066, 0.8813, 0.0184], ["H", "2a", 0.2443, 0.5835, 0.7702], ["H", "2a", 0.2391, 0.3486, 0.4854], ["H", "2a", 0.2331, 0.1751, 0.7984], ["H", "2a", 0.3402, 0.7175, 0.068], ["H", "2a", 0.3837, 0.2609, 0.5584], ["Sm", "2a", 0.4837, 0.8846, 0.717], ["C", "2a", 0.2376, 0.8458, 0.2499], ["C", "2a", 0.2967, 0.8516, 0.0969], ["C", "2a", 0.3575, 0.8114, 0.3666], ["C", "2a", 0.4191, 0.9905, 0.0764], ["O", "2a", 0.254, 0.4043, 0.2001], ["O", "2a", 0.2617, 0.073, 0.7361], ["O", "2a", 0.2747, 0.6768, 0.7004], ["O", "2a", 0.3426, 0.3178, 0.4703], ["O", "2a", 0.3534, 0.9016, 0.4813], ["O", "2a", 0.4483, 0.0998, 0.1791], ["O", "2a", 0.4517, 0.6895, 0.3388], ["O", "2a", 0.4849, 0.9897, 0.9577], ["Cl", "2a", 0.0088, 0.3976, 0.425], ["Cl", "2a", 0.1253, 0.3962, 0.8969]], "relaxed_in": "r²SCAN+rVV10", "starting_structure": "a measured one from the Crystallography Open Database"}, "ground_state": {"method": "r²SCAN+rVV10", "program": "our DFT code", "energy_above_hull_meV_per_atom": 59, "magnetic_order_without_4f_moments": "none"}, "notes_on_the_results": {"notes": ["In 10²¹ V/m², Vzz comes out as +3.89 (asymmetry 0.55) at Sm. That isn't given as a value, since the 4f electrons are frozen as a round shell, which leaves out their own gradient.", "By Löwdin's projections, Cl1's p orbital along the axis of Vzz holds 1.93 electrons, and the two across it 1.86 each on average; Cl2's p orbital along the axis of Vzz holds 1.85 electrons, and the two across it 1.90 each on average. These counts move charge from anions to cations, so they compare only between sites with like neighbours, and to about 0.03 electron. In our tests an imbalance of under 0.2 electron followed the gradient poorly.", "Where the asymmetry is near 1, Vzz's sign and axis say little.", "The remaining notes are on the crystal's structure and ground state.", "Its volume ends 5% smaller than in the measured structure from which it began. The calculation leaves out thermal and zero-point expansion."]}, "run_times": {"this_property": ["Our DFT code, r²SCAN+rVV10 single point with electric field gradients (60 atoms, 75 k-points): 37 s on 16 vCPUs (AMD EPYC).", "Our DFT code, r²SCAN+rVV10 single point (60 atoms, 75 k-points): 55 s on 16 vCPUs (AMD EPYC).", "Together these used 25 vCPU-minutes."]}}